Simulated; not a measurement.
{"formula": "La2Ni3RuSb4", "space_group": "P-4m2", "property": "relaxed structure and formation energy", "method": {"name": "r²SCAN", "program": "dft", "known_error": "On magnetic metals in our tests, it missed measured formation enthalpies by 0.08 eV per atom and volumes by 2% on average. Its competing phases and elements may have used any of our builds. Put on one zero, their energies agreed within 0.13 meV per atom in nine of ten, but about one magnetic run in fifty ended in another state."}, "notes": ["A learned potential took the relaxation's first steps, and DFT finished it. No distortion of lower symmetry was looked for, except any that an order of spins or orbitals brings, so the crystal may be unstable against one.", "The values with spin–orbit coupling rest on a further run, with no atom moved and the spins started along c. All the others leave it out.", "The hull is built from a list of measured and predicted phases of these elements, in the same method. Most of those were relaxed by a learned potential and then loosely by DFT, which in a few left the potential's cell as it was.", "In our tests the cohesive energies of 22 transition metals missed by 0.4 eV per atom on average, and a compound carries its elements' errors in proportion.", "The states at the Fermi level are averaged over about 0.1 eV.", "A label such as Ni1 counts that element's sites, in the structure's order.", "Our list of phases has no other structure of this formula, so none was compared.", "The magnetic orders were compared without spin–orbit coupling, which is strong on Ru, and can change which is lowest.", "r²SCAN can give a metal moments that are too large, or that the real one lacks, and can choose the wrong order."], "caution": "Some of these results are doubtful; see the notes after them.", "structure": {"cell": {"a": 4.503, "c": 10.184}, "sites": [["La", "2g", 0, 0.5, 0.2443], ["Ni", "1a", 0, 0, 0], ["Ni", "2g", 0, 0.5, 0.6181], ["Ru", "1b", 0.5, 0.5, 0], ["Sb", "1c", 0.5, 0.5, 0.5], ["Sb", "1d", 0, 0, 0.5], ["Sb", "2g", 0, 0.5, 0.8666]], "relaxed_in": "r²SCAN", "before_relaxation": {"source": "a calculated one from the Alexandria database", "space_group": "P-4m2", "cell": {"a": 4.537, "c": 10.161}, "sites": [["La", "2g", 0, 0.5, 0.2451], ["Ni", "1a", 0, 0, 0], ["Ni", "2g", 0, 0.5, 0.619], ["Ru", "1b", 0.5, 0.5, 0], ["Sb", "1c", 0.5, 0.5, 0.5], ["Sb", "1d", 0, 0, 0.5], ["Sb", "2g", 0, 0.5, 0.8676]]}}, "values": {"formation_energy_eV_per_atom": -0.685, "energy_above_hull_meV_per_atom": 46, "cohesive_energy_eV_per_atom": 4.51, "band_gap_eV": 0.0, "states_at_fermi_level_per_eV_per_atom": 0.46, "unenhanced_sommerfeld_coefficient_mJ_per_K2_per_mol_of_atoms": 1.08, "density_g_per_cm3": 8.38, "volume_Å3_per_atom": 20.65, "magnetic_order": "ferromagnetic", "kind_of_order_is_decided_in_this_method": false, "net_moment_μB_per_formula_unit": 1.04, "formation_energy_with_spin_orbit_eV_per_atom": -0.682, "band_gap_with_spin_orbit_eV": 0.0, "states_at_fermi_level_with_spin_orbit_per_eV_per_atom": 0.46, "dimensions_of_bonding": 3, "is_polar": false, "nearest_neighbours_Å": {"Ni–Sb": 2.53, "Ru–Sb": 2.63, "La–Ni": 3.36}, "neighbours": {"La": "6 Ni (2 at 3.36 and 4 at 3.48 Å), 2 Ru at 3.36 Å and 8 Sb (4 at 3.38 and 4 at 3.44 Å) [1 more Sb at 3.85 Å]", "Ni1": "4 Sb at 2.63 Å, 4 Ru at 3.18 Å and 4 La at 3.36 Å", "Ni2": "5 Sb (1 at 2.53 and 4 at 2.55 Å) and 4 La at 3.48 Å", "Ru": "4 Sb at 2.63 Å, 4 Ni at 3.18 Å and 4 La at 3.36 Å", "Sb1 and Sb2": "4 Ni at 2.55 Å, 4 Sb at 3.18 Å and 4 La at 3.44 Å", "Sb3": "3 Ni (1 at 2.53 and 2 at 2.63 Å), 2 Ru at 2.63 Å and 4 La at 3.38 Å [1 more La at 3.85 Å]"}, "shortest_distances_of_other_pairs_Å": {"Ni–Ni": 3.99}, "lowest_mixture_of_other_formulas": [{"formula": "LaNi2Sb2", "space_group": "P4/nmm", "share_of_atoms": 0.75, "formation_energy_eV_per_atom": -0.742, "structure_is_by_analogy": true}, {"formula": "LaSb", "space_group": "Fm-3m", "share_of_atoms": 0.1, "formation_energy_eV_per_atom": -1.534, "structure_is_from": "the Materials Project"}, {"formula": "RuSb2", "space_group": "Pnnm", "share_of_atoms": 0.075, "formation_energy_eV_per_atom": -0.286, "structure_is_from": "the Materials Project"}, {"formula": "Ru", "share_of_atoms": 0.075}], "energy_above_that_mixture_meV_per_atom": 46}, "notes_on_the_results": {"notes": ["The formation energy is relative to double hcp La, ferromagnetic fcc Ni, hcp Ru and rhombohedral Sb.", "The magnetic order is undecided, since the lowest states are too close to rank with confidence."]}, "run_times": {"relaxation_and_ground_state": ["The learned potential PET-OMat, first guess at the structure, which DFT may not use (10 atoms): 8 s on 4 vCPUs (AMD EPYC).", "r²SCAN single point, 6 runs (10 atoms): from 25 s (192 k-points, light settings) to 61 s (196 k-points, spin-polarised, light settings) on 4 vCPUs (Intel Xeon), summing to 4.3 min.", "r²SCAN single point, 13 runs (spin-polarised): from 11 s (10 atoms, 432 k-points) to 3.4 min (20 atoms, 128 k-points, light settings) on 16 vCPUs, summing to 16 min.", "r²SCAN relaxation (10 atoms, 196 k-points, spin-polarised, 5 steps): 13 s on 16 vCPUs (AMD EPYC).", "r²SCAN single point (10 atoms, 192 k-points, spin-polarised, light settings): 5.6 min on 4 vCPUs (Intel Xeon).", "r²SCAN single point with band energies (10 atoms, 512 k-points, bands at 121 k-points, spin-polarised): 22 s on 16 vCPUs (AMD EPYC).", "r²SCAN single point with density of states (10 atoms, 147 k-points, 1,176-point k-mesh for the density of states, spin-polarised): 32 s on 16 vCPUs (Intel Xeon).", "r²SCAN+SOC single point with density of states (10 atoms, 147 k-points, 1,176-point k-mesh for the density of states): 93 s on 16 vCPUs (Intel Xeon).", "Together these used 5.5 vCPU-hours."]}}